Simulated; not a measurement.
{"material": "amorphous Al₉₅La₅ oxide", "family": "amorphous high-κ oxides", "design": {"base": "Al", "second": "La", "second_percent": 5, "third": null, "third_percent": 0, "fourth": null, "fourth_percent": 0, "nitrogen": 0}, "nominal_atomic_percent": {"Al": 38.0, "La": 2.0, "O": 60.0}, "method": "One cell of this glass, which learned potentials quenched from the melt and DFT then relaxed. One cell's values scatter about the glass's. Springs kept the hot anions from pairing. So fast a quench leaves more disorder than a real glass has, and the composition may really crystallise or unmix. VASP then calculated the cells in r²SCAN+rVV10 at one k-point, without spin. A cell counts as relaxed if no force is over 0.15 eV/Å. A learned potential proposes how the ions follow a strain or a field, and directions in which it slides are pinned. That can leave one cell's modulus a fifth too high. The moduli are Voigt's averages, an upper bound. Neighbours are counted within 1.32 times the cation's usual distance to its three nearest anions, and their means are over the cations. The mean bond length averages each kind of bond's median. The formation energy is from the elements' crystals and molecules, whose runs had their own cutoff and k-meshes, with no correction. ε∞ and the Born charges are plain r²SCAN's. The spectrum is VASP's r²SCAN+U, with a U of 3 eV on La's 4f shell, in Dudarev's form. It is of independent electrons on a 2×2×2 mesh, with the empty bands raised by HSE06's shift from r²SCAN+U's levels. Tauc's line is fitted where α is 30,000 to 200,000 per cm, and no gap is given where it ends well below the cells' lowest transitions. The index is at 633 nm, from ε∞ in a finite field, with that spectrum's dispersion.", "check_against_measurements": {"summary": "Against measurements on dense films and bulk glasses of oxides and oxynitrides, this method's mean error, and its root-mean-square error in a change, were: density 1% low and 5% (45 cases); Young's modulus 18% low and 21% (29 cases); index 1% high and 3% (34 cases); dielectric constant κ 3% low and 37% (76 cases); Tauc gap 13% low and 23% (31 cases, and 1 with no value). Over amorphous materials of all sorts, they were 1% high and 2% for 50 bond lengths, and 1% high and 13% for 53 coordination numbers. No formation energy or thermal conductivity was compared. Those cases had no U on La, so the Tauc gap and the index with it haven't been compared with measurements.", "properties": {"density": {"bar": "met", "least_change_taken_as_resolved": "12%"}, "Young's modulus": {"bar": "missed, with an error in a change of 21% (23% among films), against a bar of 11% and 64% for predicting no change", "least_change_taken_as_resolved": "26%"}, "refractive index": {"bar": "missed, with an error in a change of 4.1% among films, against a bar of 3.5% and 19% for predicting no change", "least_change_taken_as_resolved": "7%"}, "dielectric constant κ": {"bar": "missed, with an error in a change of 37% (45% among films), against a bar of 15% and 90% for predicting no change", "least_change_taken_as_resolved": "57%"}, "Tauc gap": {"bar": "missed, with an error in a change of 23%, against a bar of 9% and 39% for predicting no change", "least_change_taken_as_resolved": "26%"}, "mean bond length": {"bar": "missed, with an error in a change of 2.7% among films, against a bar of 2% and 22% for predicting no change", "least_change_taken_as_resolved": "4%"}, "mean coordination number": {"bar": "missed, with an error in a change of 13% (15% among films), against a bar of 10% and 69% for predicting no change", "least_change_taken_as_resolved": "17%"}}}, "atoms_in_the_cell": {"Al": 38, "La": 2, "O": 60}, "density_g_per_cm3": 3.485, "youngs_modulus_gpa": 147.5, "mean_coordination": 4.925, "mean_bond_length_angstrom": 1.884, "formation_energy_ev_per_atom": -3.257, "static_dielectric_constant": 10.175, "refractive_index": 1.711, "tauc_gap_ev": 5.737, "bulk_modulus_gpa": 115.982, "shear_modulus_gpa": 57.257, "electronic_dielectric_constant": 2.884, "hse06_gap_between_levels_at_gamma_ev": 5.56, "failures": [], "structure_from_the_learned_potential": {"cubic_cell_side_angstrom": 10.263, "positions_angstrom": {"Al": [[3.213, 4.145, 6.221], [4.83, 0.108, 2.642], [1.118, 1.461, 6.151], [0.75, 7.679, 7.03], [9.927, 2.123, 3.919], [6.871, 8.041, 3.687], [8.19, 3.411, 5.741], [2.416, 3.353, 3.508], [9.174, 4.365, 9.295], [4.289, 10.029, 10.219], [6.722, 2.703, 3.342], [3.379, 7.421, 1.757], [9.181, 2.0, 7.91], [6.478, 10.238, 8.214], [9.243, 7.5, 2.844], [5.977, 5.43, 1.707], [0.821, 5.46, 1.419], [8.062, 0.183, 2.588], [2.464, 8.841, 4.737], [2.294, 6.465, 9.676], [0.21, 9.098, 1.098], [8.236, 5.133, 3.689], [1.432, 0.38, 9.314], [4.221, 2.72, 0.77], [9.298, 9.442, 8.373], [8.314, 6.803, 10.146], [5.429, 7.38, 9.598], [3.953, 1.701, 7.825], [4.871, 9.498, 5.718], [1.973, 3.48, 8.986], [0.81, 4.906, 7.055], [1.322, 6.079, 4.187], [9.955, 9.313, 4.775], [8.948, 1.903, 0.994], [1.489, 1.707, 1.354], [4.337, 6.629, 4.26], [4.966, 2.295, 5.259], [3.709, 6.962, 7.125]], "La": [[7.637, 7.094, 6.816], [6.038, 3.874, 8.649]], "O": [[5.599, 9.134, 9.418], [1.758, 4.849, 10.221], [8.799, 3.442, 3.939], [9.095, 0.124, 1.134], [6.742, 4.403, 2.922], [1.632, 7.118, 1.05], [1.853, 4.911, 2.836], [5.235, 6.664, 7.99], [3.982, 9.674, 4.079], [1.362, 2.21, 4.343], [0.391, 0.833, 7.853], [1.101, 7.548, 5.29], [1.272, 10.093, 5.309], [4.398, 0.89, 6.203], [0.399, 9.146, 9.467], [0.027, 2.34, 2.089], [9.685, 2.219, 5.998], [7.553, 6.651, 2.858], [2.862, 2.612, 1.947], [9.104, 0.518, 3.994], [5.26, 1.658, 3.502], [4.69, 6.313, 2.552], [0.256, 8.759, 3.006], [1.264, 2.093, 9.932], [3.656, 2.905, 9.345], [7.568, 1.816, 2.097], [7.958, 3.24, 7.474], [8.167, 0.512, 8.299], [1.43, 4.773, 5.434], [3.844, 5.832, 5.742], [9.167, 7.805, 1.119], [9.974, 5.949, 3.251], [3.735, 3.478, 4.612], [6.714, 2.658, 5.129], [4.691, 3.311, 6.87], [6.326, 9.323, 6.714], [8.028, 5.217, 5.455], [5.592, 1.427, 8.558], [2.488, 4.874, 7.783], [8.71, 2.723, 9.779], [0.197, 3.726, 8.214], [1.601, 0.011, 1.017], [4.07, 9.043, 1.488], [4.789, 1.066, 1.028], [3.158, 0.246, 8.91], [8.195, 8.102, 8.877], [3.514, 8.449, 6.191], [2.2, 7.37, 8.114], [9.518, 5.333, 0.504], [10.092, 6.265, 7.4], [2.771, 7.349, 3.6], [5.343, 4.049, 0.774], [3.884, 6.891, 0.029], [6.564, 6.592, 0.439], [6.567, 9.528, 2.806], [9.676, 8.831, 6.725], [5.659, 7.651, 4.826], [2.333, 2.428, 7.064], [7.919, 5.497, 8.847], [8.485, 8.26, 4.41]]}}, "structure_relaxed_by_dft": {"cubic_cell_side_angstrom": 10.255, "positions_angstrom": {"Al": [[3.209, 4.15, 6.218], [4.822, 0.104, 2.636], [1.122, 1.457, 6.152], [0.757, 7.684, 7.025], [9.924, 2.121, 3.922], [6.852, 8.03, 3.678], [8.186, 3.405, 5.738], [2.411, 3.358, 3.506], [9.162, 4.365, 9.275], [4.29, 10.022, 10.211], [6.709, 2.693, 3.339], [3.375, 7.412, 1.75], [9.179, 2.0, 7.904], [6.477, 10.223, 8.211], [9.23, 7.491, 2.844], [5.986, 5.434, 1.713], [0.83, 5.448, 1.399], [8.053, 0.179, 2.585], [2.451, 8.833, 4.724], [2.302, 6.455, 9.661], [0.21, 9.085, 1.1], [8.234, 5.127, 3.688], [1.432, 0.371, 9.312], [4.219, 2.725, 0.779], [9.3, 9.445, 8.362], [8.312, 6.803, 10.134], [5.438, 7.37, 9.589], [3.949, 1.696, 7.825], [4.86, 9.495, 5.708], [1.972, 3.466, 8.97], [0.797, 4.898, 7.045], [1.316, 6.076, 4.181], [9.94, 9.31, 4.766], [8.94, 1.9, 0.992], [1.491, 1.705, 1.357], [4.327, 6.626, 4.254], [4.957, 2.296, 5.256], [3.718, 6.965, 7.118]], "La": [[7.643, 7.094, 6.809], [6.034, 3.861, 8.653]], "O": [[5.598, 9.124, 9.412], [1.765, 4.84, 10.203], [8.799, 3.438, 3.947], [9.094, 0.124, 1.135], [6.748, 4.389, 2.914], [1.634, 7.106, 1.043], [1.841, 4.908, 2.828], [5.244, 6.658, 7.979], [3.968, 9.664, 4.069], [1.366, 2.211, 4.35], [0.388, 0.822, 7.851], [1.099, 7.542, 5.286], [1.267, 10.084, 5.307], [4.381, 0.892, 6.198], [0.401, 9.131, 9.46], [0.028, 2.338, 2.09], [9.679, 2.215, 6.0], [7.538, 6.64, 2.855], [2.859, 2.617, 1.948], [9.094, 0.523, 3.992], [5.251, 1.649, 3.506], [4.691, 6.315, 2.549], [0.258, 8.75, 3.007], [1.263, 2.086, 9.923], [3.655, 2.901, 9.344], [7.562, 1.813, 2.097], [7.953, 3.24, 7.473], [8.162, 0.517, 8.293], [1.431, 4.768, 5.428], [3.836, 5.833, 5.738], [9.162, 7.796, 1.12], [9.952, 5.944, 3.274], [3.732, 3.48, 4.609], [6.704, 2.661, 5.127], [4.684, 3.311, 6.866], [6.317, 9.324, 6.703], [8.015, 5.214, 5.459], [5.59, 1.419, 8.557], [2.477, 4.86, 7.773], [8.702, 2.727, 9.774], [0.194, 3.713, 8.203], [1.599, 0.009, 1.013], [4.069, 9.032, 1.483], [4.778, 1.069, 1.029], [3.158, 0.244, 8.9], [8.191, 8.107, 8.873], [3.505, 8.445, 6.181], [2.206, 7.361, 8.101], [9.515, 5.334, 0.492], [10.091, 6.268, 7.403], [2.763, 7.335, 3.59], [5.343, 4.054, 0.775], [3.891, 6.878, 0.025], [6.569, 6.585, 0.439], [6.556, 9.522, 2.801], [9.663, 8.826, 6.711], [5.647, 7.645, 4.827], [2.327, 2.427, 7.08], [7.909, 5.503, 8.83], [8.47, 8.26, 4.395]]}}, "run_times": ["melt and quench on the learned potential PET-MAD-S 1.6 (with VASP's single points, to correct its pressure), 6 runs (100 atoms): 5,268 to 6,726 s each on 4 vCPUs (AMD EPYC).", "r²SCAN+rVV10 relaxation in VASP, 6 runs (100 atoms): 219 to 468 s each on 16 vCPUs (AMD EPYC, Intel Xeon).", "r²SCAN response to a field in VASP, 4 runs (100 atoms): 762 to 1,388 s each on 16 vCPUs (AMD EPYC, Intel Xeon).", "r²SCAN+rVV10 force constants in VASP, 4 runs (100 atoms): 402 to 619 s each on 16 vCPUs (AMD EPYC, Intel Xeon).", "r²SCAN+rVV10 elastic constants in VASP, 6 runs (100 atoms): 401 to 1,334 s each on 16 vCPUs (AMD EPYC, Intel Xeon).", "HSE06 levels in VASP, 4 runs (100 atoms): 90 to 177 s each on 16 vCPUs (AMD EPYC, Intel Xeon).", "r²SCAN+U levels in VASP, 4 runs (100 atoms): 109 to 234 s each on 4 vCPUs (AMD EPYC, Intel Xeon).", "r²SCAN+U optical spectrum in VASP, 4 runs (100 atoms): 364 to 645 s each on 16 vCPUs (AMD EPYC, Intel Xeon)."]}